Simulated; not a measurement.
{"guest": "Mo", "face": "NbSi₂(10-12)", "about": "Mo in place of Nb, from the face inwards. That bears on whether it gathers at the face of a growing film of NbSi2, or is buried in it. The face was cut from the crystal with a = 4.81, c = 6.61 Å, with Si outermost.", "method": "Plane-wave PAW DFT in VASP 6.6.1, with its usual datasets at 450 eV. rev-vdW-DF2 made the structures, from the proposals of the learned potential PET-MAD. RPBE, BEEF-vdW and r²SCAN+rVV10 are single points on those, with all lengths scaled to each one's own lattice. The face is an ideal one, in a small cell with no other defect, and energies are electronic unless they say otherwise. The slab is Nb24Si52, 10.2 Å thick with its lowest 24 atoms held, in a cell of 1.02 nm² by 23.9 Å. Its k-mesh is 2×2 shifted for structures and 4×3 shifted for energies, which are extrapolated from a Gaussian smearing of 0.2 eV, and have a dipole correction. The slab's runs have no spin, and each state was tested for a magnet from one start in rev-vdW-DF2. As the clean slab relaxed, an atom moved by 0.39 Å from the ideal cut. Against rev-vdW-DF2's, lengths are +0.5% in RPBE, +0.0% in BEEF-vdW, -0.4% in r²SCAN+rVV10. The guest is counted from solid Mo, and the atom that it replaces from solid Nb, which needn't be in equilibrium with this compound.", "search": "One Nb atom was replaced in each of 4 of its planes. At each site, PET-MAD relaxed 32 starts up to 1.5 Å off the site, and DFT the lowest one or two that stayed within 2.4 Å of it and left the other atoms on theirs. Any structure in which whole planes of the film had slid was set aside, even if lower, since these values are for the unfaulted film. The guest may be lower between the atoms, on top of the face, or where a neighbour has filled the site, none of which is sought here, and nor is any barrier.", "known_errors": ["Our check against measurements, mostly quoted ones, had only lone atoms in pure metals, with no halogen and only two on a lattice site. It added the interstitials' zero-point energies. For the deepest H's energy against the enthalpy of solution in the bulk, in 14 cases (H), rev-vdW-DF2 was off by a mean 0.11 eV (24% of their mean size), and by 21% in the changes between them, which met our mark. The first figure is 42% in RPBE, 52% in BEEF-vdW and 23% in r²SCAN+rVV10. For the face's state against the deepest, beside the enthalpy of segregation, in 15 cases (C, S, Si and H), rev-vdW-DF2 was off by a mean 0.29 eV (23% of their mean size), and by 56% in the changes between them, which missed our mark. The first figure is 25% in RPBE, 25% in BEEF-vdW and 30% in r²SCAN+rVV10. Those on a lattice site were off by 0.70 eV (50%) and 0.75 eV (79%), against measurements that we had marked beforehand as weak.", "In random samples, the differences between a case's states and tops moved by a mean 0.01 eV (1% of their mean size) and at most 0.10 eV, in 174 cases, with two more k-points each way in rev-vdW-DF2. Lone atoms' formation energies then moved by a mean 0.01 eV (1% of their mean size) and at most 0.14 eV, in 171 cases. The Bader charges' grid wasn't tested.", "Our DFT code, a second code with its own datasets, differed on the energies between states and tops by a mean 0.02 eV (1% of their mean size) and at most 0.14 eV, in 122 cases, and in r²SCAN+rVV10 by a mean 0.02 eV (1% of their mean size) and at most 0.15 eV, in 122 cases. It didn't repeat the formation energies.", "On lattice sites, a larger slab moved those differences in rev-vdW-DF2 by a mean 0.11 eV (13% of their mean size) and at most 0.53 eV, in 18 cases, and the formation energies by a mean 0.09 eV (5% of their mean size) and at most 0.59 eV, in 20 cases.", "Between the atoms, a larger slab moved those differences in rev-vdW-DF2 by a mean 0.08 eV (4% of their mean size) and at most 0.37 eV, in 9 cases, and the formation energies by a mean 0.05 eV (4% of their mean size) and at most 0.20 eV, in 9 cases.", "With three times the starts, on the same potential, 1 of 119 states and 1 of 15 tops were new or over 0.05 eV lower."], "sites": [{"site_under_the_outermost_atoms_Å": 0.7, "the_guest_lies": "in the site", "formation_energy_eV": {"rev-vdW-DF2": 0.15, "RPBE": 0.13, "BEEF-vdW": 0.1, "r²SCAN+rVV10": 0.17, "range": "0.07 eV, 51% of their mean size", "signs": "agree"}, "energy_over_that_at_4.1_Å_eV": {"rev-vdW-DF2": -0.19, "RPBE": -0.18, "BEEF-vdW": -0.19, "r²SCAN+rVV10": -0.2, "range": "0.02 eV, 11% of their mean size", "signs": "agree"}, "in_rev-vdW-DF2": {"move_off_the_site_Å": 0.13, "height_over_the_clean_face's_outermost_atoms_Å": -0.88, "nearest_neighbours_Å": {"Si": [2.49, 2.5, 2.52, 2.62, 2.65, 2.67, 2.7, 2.74], "Nb": [3.12]}, "bader_charge_e": 0.17, "largest_move_of_a_film_atom_Å": 0.12, "it_and_its_neighbours_Å": "Mo 0.00 0.00 -0.88; Si -1.22 -0.75 -2.91; Si 0.36 2.34 -0.08; Si 1.17 -1.98 -1.90; Si 2.32 -0.88 -0.04; Si -0.10 2.12 -2.46; Si -2.37 -0.88 -0.03; Si 2.38 1.15 -1.43; Si -2.43 1.16 -1.42; Nb 1.20 0.29 -3.75"}}, {"site_under_the_outermost_atoms_Å": 1.2, "the_guest_lies": "in the site", "formation_energy_eV": {"rev-vdW-DF2": 0.32, "RPBE": 0.29, "BEEF-vdW": 0.27, "r²SCAN+rVV10": 0.36, "range": "0.09 eV, 29% of their mean size", "signs": "agree"}, "energy_over_that_at_4.1_Å_eV": {"rev-vdW-DF2": -0.03, "RPBE": -0.02, "BEEF-vdW": -0.03, "r²SCAN+rVV10": 0.0, "range": "0.03 eV, of values near zero", "signs": "too near zero to tell"}, "in_rev-vdW-DF2": {"move_off_the_site_Å": 0.12, "height_over_the_clean_face's_outermost_atoms_Å": -1.3, "nearest_neighbours_Å": {"Si": [2.51, 2.52, 2.62, 2.64, 2.67, 2.67, 2.7, 2.73], "Nb": [3.1]}, "bader_charge_e": 0.2, "largest_move_of_a_film_atom_Å": 0.11, "it_and_its_neighbours_Å": "Mo 0.00 0.00 -1.30; Si 1.30 -0.89 -3.25; Si -1.19 -1.96 -2.36; Si -1.17 1.98 -0.05; Si -2.28 -0.99 -0.41; Si -2.39 0.98 -1.94; Si 2.40 0.99 -1.91; Si 0.02 2.18 -2.89; Si 2.38 -0.98 -0.40; Nb -1.18 0.22 -4.16"}}, {"site_under_the_outermost_atoms_Å": 3.3, "the_guest_lies": "in the site", "formation_energy_eV": {"rev-vdW-DF2": 0.32, "RPBE": 0.28, "BEEF-vdW": 0.27, "r²SCAN+rVV10": 0.34, "range": "0.07 eV, 23% of their mean size", "signs": "agree"}, "energy_over_that_at_4.1_Å_eV": {"rev-vdW-DF2": -0.02, "RPBE": -0.03, "BEEF-vdW": -0.03, "r²SCAN+rVV10": -0.03, "range": "0.01 eV, of values near zero", "signs": "too near zero to tell"}, "in_rev-vdW-DF2": {"move_off_the_site_Å": 0.04, "height_over_the_clean_face's_outermost_atoms_Å": -3.32, "nearest_neighbours_Å": {"Si": [2.56, 2.58, 2.6, 2.61, 2.69, 2.7, 2.73, 2.82, 2.82, 2.84]}, "bader_charge_e": 0.21, "largest_move_of_a_film_atom_Å": 0.09, "it_and_its_neighbours_Å": "Mo 0.00 0.00 -3.32; Si -1.17 -0.77 -5.47; Si 1.19 -1.95 -4.53; Si 0.01 2.41 -2.37; Si 0.03 0.37 -0.74; Si -0.03 2.13 -4.97; Si -2.32 1.11 -4.13; Si 2.33 -1.10 -2.43; Si -2.43 -1.11 -2.43; Si 2.47 1.11 -4.13; Si 0.01 -2.10 -1.41"}}, {"site_under_the_outermost_atoms_Å": 4.1, "the_guest_lies": "in the site", "formation_energy_eV": {"rev-vdW-DF2": 0.35, "RPBE": 0.31, "BEEF-vdW": 0.3, "r²SCAN+rVV10": 0.37, "range": "0.07 eV, 21% of their mean size", "signs": "agree"}, "in_rev-vdW-DF2": {"move_off_the_site_Å": 0.02, "height_over_the_clean_face's_outermost_atoms_Å": -4.16, "nearest_neighbours_Å": {"Si": [2.59, 2.59, 2.61, 2.62, 2.72, 2.72, 2.73, 2.79, 2.83, 2.84]}, "bader_charge_e": 0.22, "largest_move_of_a_film_atom_Å": 0.04, "it_and_its_neighbours_Å": "Mo 0.00 0.00 -4.16; Si 1.18 1.95 -2.92; Si -0.07 -2.46 -4.96; Si 0.06 -0.28 -6.75; Si -1.19 0.75 -1.94; Si 2.35 1.09 -5.00; Si 0.04 2.12 -5.86; Si -2.33 -1.11 -3.27; Si -2.43 1.09 -4.99; Si -0.02 -2.19 -2.37; Si 2.46 -1.11 -3.27"}}], "run_times": ["rev-vdW-DF2 single points on a crystal at several volumes in VASP, 3 runs (1 to 9 atoms): 353 to 774 s each on 16 vCPUs (AMD EPYC).", "RPBE single points on a crystal at several volumes in VASP, 3 runs (1 to 9 atoms): 25 to 153 s each on 16 vCPUs (AMD EPYC, Intel Xeon).", "BEEF-vdW single points on a crystal at several volumes in VASP, 3 runs (1 to 9 atoms): 380 to 795 s each on 16 vCPUs (AMD EPYC).", "r²SCAN+rVV10 single points on a crystal at several volumes in VASP, 3 runs (1 to 9 atoms): 94 to 637 s each on 16 vCPUs (AMD EPYC).", "a search with the learned potential PET-MAD, 5 runs (76 atoms): 51 to 91 s each on 16 vCPUs (AMD EPYC).", "rev-vdW-DF2 relaxation of a slab in VASP, with the learned potential PET-MAD choosing the steps, 7 runs (76 atoms): 382 to 1,115 s each on 16 vCPUs (AMD EPYC, Intel Xeon).", "rev-vdW-DF2 single point on a slab in VASP, with Bader's charges by critic2, 5 runs (76 atoms): 519 to 1,163 s each on 16 vCPUs (AMD EPYC, Intel Xeon).", "RPBE, BEEF-vdW and r²SCAN+rVV10 single points on a slab in VASP, 5 runs (76 atoms): 3,459 to 5,394 s each on 16 vCPUs (AMD EPYC, Intel Xeon).", "rev-vdW-DF2 test for spin in VASP, 5 runs (76 atoms): 714 to 7,067 s each on 16 vCPUs (AMD EPYC)."]}